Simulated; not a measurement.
{"series": "Responses to fields and strains: HfO2 with 1 X on cation sites and 1 anion vacancy, in a cell of 32 formula units, as a (111) film at +2% strain", "what_changes": "the element X", "about": "These values are gathered from the members' own records, and the series may have further members that aren't given here. A pair of members is compared in the methods that have both. The methods disagree on it if two put it in opposite orders, each by more than any stated margin, and it's otherwise too close to tell if one is within that margin. Signs are counted likewise. A percentage is null where the mean size is within the margin. Agreement between methods doesn't show that they're right.", "quantities": [{"quantity": "the polar phase's static permittivity normal to the film", "methods_and_checks": ["DFT, for one domain at 0 K, from structures that the learned potential PET-MAD proposed. Each functional has its own relaxations. Against measurements, the static permittivity of stress-free cells in r²SCAN+rVV10 had errors of −31 to +145% (8 values) in HfO2 and its alloys and −11 to +27% (6 values) in ZrO2 and its alloys."], "members": [{"member": "Sr", "r²SCAN+rVV10": 21.8, "r²SCAN": 22.7, "PBEsol": 23.3, "LDA": 22.1}, {"member": "Mg", "r²SCAN+rVV10": 21.6, "r²SCAN": 22.2, "PBEsol": 23.0, "LDA": 22.2}, {"member": "Ca", "r²SCAN+rVV10": 21.9, "r²SCAN": 22.5, "PBEsol": 23.2, "LDA": 22.4}, {"member": "Ba", "r²SCAN+rVV10": 21.7, "r²SCAN": 22.7, "PBEsol": 23.1, "LDA": 21.8}, {"member": "Be", "r²SCAN+rVV10": 22.9, "r²SCAN": 23.5, "PBEsol": 24.1, "LDA": 22.9}], "agreement": {"margin": 0.2, "all methods": {"on_each_member's_sign": {"agree": 5, "disagree": 0}, "on_each_pair's_order": {"agree": 4, "disagree": 1, "too_close_to_tell": 5}}, "r²SCAN against r²SCAN+rVV10": {"on_each_member's_sign": {"agree": 5, "disagree": 0}, "on_each_pair's_order": {"agree": 5, "disagree": 0, "too_close_to_tell": 5}, "mean_difference": 0.74, "mean_absolute_difference_as_percent_of_the_mean_size": 3.4, "mean_absolute_difference_in_changes_between_members_as_percent_of_their_mean_size": 39.3}, "PBEsol against r²SCAN+rVV10": {"on_each_member's_sign": {"agree": 5, "disagree": 0}, "on_each_pair's_order": {"agree": 4, "disagree": 0, "too_close_to_tell": 6}, "mean_difference": 1.36, "mean_absolute_difference_as_percent_of_the_mean_size": 6.2, "mean_absolute_difference_in_changes_between_members_as_percent_of_their_mean_size": 25.0}, "LDA against r²SCAN+rVV10": {"on_each_member's_sign": {"agree": 5, "disagree": 0}, "on_each_pair's_order": {"agree": 4, "disagree": 0, "too_close_to_tell": 6}, "mean_difference": 0.3, "mean_absolute_difference_as_percent_of_the_mean_size": 1.4, "mean_absolute_difference_in_changes_between_members_as_percent_of_their_mean_size": 57.1}}}, {"quantity": "the polar phase's e33, in C/m²", "methods_and_checks": ["DFT, for one domain at 0 K, from structures that the learned potential PET-MAD proposed. Each functional has its own relaxations. Signs are for an axis along the polarisation, as counted from the fluorite structure. This quantity wasn't checked against measurements in HfO2 or ZrO2."], "members": [{"member": "Sr", "r²SCAN+rVV10": -1.37, "r²SCAN": -1.47, "PBEsol": -1.3, "LDA": -1.28}, {"member": "Mg", "r²SCAN+rVV10": -1.25, "r²SCAN": -1.37, "PBEsol": -1.2, "LDA": -1.17}, {"member": "Ca", "r²SCAN+rVV10": -1.25, "r²SCAN": -1.31, "PBEsol": -1.18, "LDA": -1.17}, {"member": "Ba", "r²SCAN+rVV10": -1.45, "r²SCAN": -1.67, "PBEsol": -1.4, "LDA": -1.35}, {"member": "Be", "r²SCAN+rVV10": -1.74, "r²SCAN": -1.74, "PBEsol": -1.63, "LDA": -1.71}], "agreement": {"margin": 0.015, "all methods": {"on_each_member's_sign": {"agree": 5, "disagree": 0}, "on_each_pair's_order": {"agree": 9, "disagree": 0, "too_close_to_tell": 1}}, "r²SCAN against r²SCAN+rVV10": {"on_each_member's_sign": {"agree": 5, "disagree": 0}, "on_each_pair's_order": {"agree": 9, "disagree": 0, "too_close_to_tell": 1}, "mean_difference": -0.1, "mean_absolute_difference_as_percent_of_the_mean_size": 7.1, "mean_absolute_difference_in_changes_between_members_as_percent_of_their_mean_size": 42.4}, "PBEsol against r²SCAN+rVV10": {"on_each_member's_sign": {"agree": 5, "disagree": 0}, "on_each_pair's_order": {"agree": 9, "disagree": 0, "too_close_to_tell": 1}, "mean_difference": 0.07, "mean_absolute_difference_as_percent_of_the_mean_size": 5.0, "mean_absolute_difference_in_changes_between_members_as_percent_of_their_mean_size": 11.9}, "LDA against r²SCAN+rVV10": {"on_each_member's_sign": {"agree": 5, "disagree": 0}, "on_each_pair's_order": {"agree": 9, "disagree": 0, "too_close_to_tell": 1}, "mean_difference": 0.076, "mean_absolute_difference_as_percent_of_the_mean_size": 5.4, "mean_absolute_difference_in_changes_between_members_as_percent_of_their_mean_size": 12.7}}}, {"quantity": "the polar phase's d33 with its plane clamped, in pm/V", "methods_and_checks": ["DFT, for one domain at 0 K, from structures that the learned potential PET-MAD proposed. Each functional has its own relaxations. Signs are for an axis along the polarisation, as counted from the fluorite structure. This quantity wasn't checked against measurements in HfO2 or ZrO2."], "members": [{"member": "Sr", "r²SCAN+rVV10": -1.23, "r²SCAN": -1.79, "PBEsol": -1.06, "LDA": -0.46}, {"member": "Mg", "r²SCAN+rVV10": -0.03, "r²SCAN": -0.76, "PBEsol": 0.06, "LDA": 0.95}, {"member": "Ca", "r²SCAN+rVV10": -0.41, "r²SCAN": -0.93, "PBEsol": -0.26, "LDA": 0.57}, {"member": "Ba", "r²SCAN+rVV10": -1.61, "r²SCAN": -2.4, "PBEsol": -1.5, "LDA": -0.92}, {"member": "Be", "r²SCAN+rVV10": 0.0, "r²SCAN": -0.19, "PBEsol": 0.09, "LDA": 0.29}], "agreement": {"margin": 0.05, "all methods": {"on_each_member's_sign": {"agree": 2, "disagree": 3}, "on_each_pair's_order": {"agree": 8, "disagree": 2}}, "r²SCAN against r²SCAN+rVV10": {"on_each_member's_sign": {"agree": 3, "disagree": 0, "too_close_to_tell": 2}, "on_each_pair's_order": {"agree": 9, "disagree": 0, "too_close_to_tell": 1}, "mean_difference": -0.558, "mean_absolute_difference_as_percent_of_the_mean_size": 85.1, "mean_absolute_difference_in_changes_between_members_as_percent_of_their_mean_size": 31.9}, "PBEsol against r²SCAN+rVV10": {"on_each_member's_sign": {"agree": 3, "disagree": 0, "too_close_to_tell": 2}, "on_each_pair's_order": {"agree": 9, "disagree": 0, "too_close_to_tell": 1}, "mean_difference": 0.122, "mean_absolute_difference_as_percent_of_the_mean_size": 18.6, "mean_absolute_difference_in_changes_between_members_as_percent_of_their_mean_size": 5.0}, "LDA against r²SCAN+rVV10": {"on_each_member's_sign": {"agree": 2, "disagree": 1, "too_close_to_tell": 2}, "on_each_pair's_order": {"agree": 8, "disagree": 1, "too_close_to_tell": 1}, "mean_difference": 0.742, "mean_absolute_difference_as_percent_of_the_mean_size": 113.1, "mean_absolute_difference_in_changes_between_members_as_percent_of_their_mean_size": 37.8}}}, {"quantity": "the tetragonal phase's static permittivity normal to the film, with its fourfold axis at about 55° to the film's normal", "methods_and_checks": ["DFT, for one domain at 0 K, from structures that the learned potential PET-MAD proposed. Each functional has its own relaxations. Against measurements, the static permittivity of stress-free cells in r²SCAN+rVV10 had errors of −31 to +145% (8 values) in HfO2 and its alloys and −11 to +27% (6 values) in ZrO2 and its alloys."], "members": [{"member": "Sr", "note": "In every method the tetragonal cell has distorted with the cell's own period, and only 29 to 33% of the Hf and Zr that could have eight bonds keep them. That can halve its permittivity.", "r²SCAN+rVV10": 26.5, "r²SCAN": 31.8, "PBEsol": 27.2, "LDA": 24.9}, {"member": "Mg", "note": "In every method the tetragonal cell has distorted with the cell's own period, and only 33 to 37% of the Hf and Zr that could have eight bonds keep them. That can halve its permittivity. The tetragonal phase's ions don't respond linearly to fields of ±1 MV/cm in r²SCAN+rVV10, so its linear values may hold only for much smaller ones.", "r²SCAN+rVV10": 28.4, "PBEsol": 29.3, "LDA": 26.6}, {"member": "Ca", "note": "In every method the tetragonal cell has distorted with the cell's own period, and only 11 to 33% of the Hf and Zr that could have eight bonds keep them. That can halve its permittivity. The tetragonal phase's ions don't respond linearly to fields of ±1 MV/cm in r²SCAN+rVV10, so its linear values may hold only for much smaller ones.", "r²SCAN+rVV10": 24.2, "r²SCAN": 26.2, "LDA": 23.1}, {"member": "Ba", "note": "In r²SCAN+rVV10 the tetragonal cell has distorted with the cell's own period, and only 44% of the Hf and Zr that could have eight bonds keep them. That can halve its permittivity. The tetragonal phase's ions don't respond linearly to fields of ±1 MV/cm in r²SCAN+rVV10, so its linear values may hold only for much smaller ones.", "r²SCAN+rVV10": 26.1}, {"member": "Be", "note": "In every method the tetragonal cell has distorted with the cell's own period, and only 29 to 37% of the Hf and Zr that could have eight bonds keep them. That can halve its permittivity.", "r²SCAN+rVV10": 24.0, "r²SCAN": 24.3, "PBEsol": 25.0, "LDA": 23.9}], "agreement": {"margin": 0.3, "all methods": {"on_each_member's_sign": {"agree": 4, "disagree": 0}, "on_each_pair's_order": {"agree": 5, "disagree": 1}}, "LDA against r²SCAN+rVV10": {"on_each_member's_sign": {"agree": 4, "disagree": 0}, "on_each_pair's_order": {"agree": 5, "disagree": 0, "too_close_to_tell": 1}, "mean_difference": -1.15, "mean_absolute_difference_as_percent_of_the_mean_size": 4.5, "mean_absolute_difference_in_changes_between_members_as_percent_of_their_mean_size": 36.1}, "r²SCAN against r²SCAN+rVV10": {"on_each_member's_sign": {"agree": 3, "disagree": 0}, "on_each_pair's_order": {"agree": 2, "disagree": 0, "too_close_to_tell": 1}, "mean_difference": 2.53, "mean_absolute_difference_as_percent_of_the_mean_size": 10.2, "mean_absolute_difference_in_changes_between_members_as_percent_of_their_mean_size": 200.0}, "PBEsol against r²SCAN+rVV10": {"on_each_member's_sign": {"agree": 3, "disagree": 0}, "on_each_pair's_order": {"agree": 3, "disagree": 0}, "mean_difference": 0.867, "mean_absolute_difference_as_percent_of_the_mean_size": 3.3, "mean_absolute_difference_in_changes_between_members_as_percent_of_their_mean_size": 6.8}}}, {"quantity": "the monoclinic phase's static permittivity normal to the film, with its long axis (when stress-free) at about 55° to the film's normal, its twofold axis at about 55° to the film's normal and the normal within its obtuse angle", "methods_and_checks": ["DFT, for one domain at 0 K, from structures that the learned potential PET-MAD proposed. Each functional has its own relaxations. Against measurements, the static permittivity of stress-free cells in r²SCAN+rVV10 had errors of −31 to +145% (8 values) in HfO2 and its alloys and −11 to +27% (6 values) in ZrO2 and its alloys."], "members": [{"member": "Sr", "r²SCAN+rVV10": 19.5, "r²SCAN": 19.9, "PBEsol": 20.4, "LDA": 19.4}, {"member": "Mg", "r²SCAN+rVV10": 19.2, "r²SCAN": 19.5, "PBEsol": 20.0, "LDA": 19.1}, {"member": "Ca", "r²SCAN+rVV10": 19.2, "r²SCAN": 19.6, "PBEsol": 20.1, "LDA": 19.1}, {"member": "Ba", "r²SCAN+rVV10": 19.7, "r²SCAN": 20.1, "PBEsol": 20.6, "LDA": 19.6}, {"member": "Be", "r²SCAN+rVV10": 18.6, "r²SCAN": 19.0, "PBEsol": 19.5, "LDA": 18.6}], "agreement": {"margin": 0.2, "all methods": {"on_each_member's_sign": {"agree": 5, "disagree": 0}, "on_each_pair's_order": {"agree": 8, "disagree": 0, "too_close_to_tell": 2}}, "r²SCAN against r²SCAN+rVV10": {"on_each_member's_sign": {"agree": 5, "disagree": 0}, "on_each_pair's_order": {"agree": 8, "disagree": 0, "too_close_to_tell": 2}, "mean_difference": 0.38, "mean_absolute_difference_as_percent_of_the_mean_size": 2.0, "mean_absolute_difference_in_changes_between_members_as_percent_of_their_mean_size": 8.0}, "PBEsol against r²SCAN+rVV10": {"on_each_member's_sign": {"agree": 5, "disagree": 0}, "on_each_pair's_order": {"agree": 8, "disagree": 0, "too_close_to_tell": 2}, "mean_difference": 0.88, "mean_absolute_difference_as_percent_of_the_mean_size": 4.6, "mean_absolute_difference_in_changes_between_members_as_percent_of_their_mean_size": 8.0}, "LDA against r²SCAN+rVV10": {"on_each_member's_sign": {"agree": 5, "disagree": 0}, "on_each_pair's_order": {"agree": 8, "disagree": 0, "too_close_to_tell": 2}, "mean_difference": -0.08, "mean_absolute_difference_as_percent_of_the_mean_size": 0.4, "mean_absolute_difference_in_changes_between_members_as_percent_of_their_mean_size": 8.0}}}]}